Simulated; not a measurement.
{"formula": "TmAu2", "space_group": "I4/mmm", "property": "relaxed structure and ground state", "method": {"name": "OFR2", "program": "VASP 6.6.1", "in_general": "The crystal is relaxed with density functional theory in VASP, a plane-wave PAW code, using OFR2, a meta-GGA functional that takes the density's Laplacian in place of the orbitals' kinetic energy, with spin. DFT starts from a learned potential's guess (PET-MAD or PET-OMat) where that lies near the starting structure, and from the starting structure too where the guess goes far. A few collinear magnetic orders are tried wherever a moment survives, and the relaxation keeps the starting symmetry unless such an order lowers it. All this is at 0 K, for perfectly ordered crystals, without zero-point energy, spin–orbit coupling, a Hubbard U or long-range dispersion forces. VASP gives the energies, forces and stresses, and our own optimiser moves the atoms and the cell, with the stress corrected for the finite cutoff. In our tests 14 of 17 magnets with up to four atoms gave a result, for 4 to 38 core-hours each, and most larger ones hadn't after three hours on 16 CPUs. Its stress missed its energy's slope by enough to move the volumes of elemental H, Mn and Fe by 4 to 5%, and its forces on Zr were noisy by up to 0.08 eV/Å. Two elements that it doesn't take here converged in it to energies that seem too low by over 0.1 eV per atom, and a compound could do the same.", "caveats": ["Holding 4f in the core can leave false steps in formation energy against La and Lu, which keep it in the valence. We haven't measured them in OFR2. A frozen 4f shell overstates the lanthanides' contraction. In our r²SCAN tests against measured cells, insulators' volumes were typically 2% too large with Pr or Nd and 1 to 2% too small with Dy to Tm, against 0.5% too large with Y, La or Lu.", "In our tests this functional took one or more elements, which it isn't run on, to energies that seem too low by over 0.1 eV per atom. A compound could do the same.", "Our PAW files hold the 4f electrons of Tm in the core, as those of a trivalent ion, so its 4f moments and levels are left out unless a method treats that shell by name."]}, "notes": ["Tm is calculated as trivalent, with its 4f electrons held in the core, so their moment and levels are left out.", "Holding 4f in the core can leave false steps in formation energy against La and Lu, which keep it in the valence. We haven't measured them in OFR2. A frozen 4f shell overstates the lanthanides' contraction. In our r²SCAN tests against measured cells, insulators' volumes were typically 2% too large with Pr or Nd and 1 to 2% too small with Dy to Tm, against 0.5% too large with Y, La or Lu."], "values": {"volume_Å3_per_atom": 19.59, "density_g_per_cm3": 15.9, "formation_energy_eV_per_atom": -0.933, "band_gap_eV": 0.0, "magnetic_order_without_4f_moments": "none"}, "structure": {"cell": {"a": 3.644, "c": 8.851}, "sites": [["Tm", "2a", 0, 0, 0], ["Au", "4e", 0, 0, 0.3352]], "relaxed_in": "OFR2", "starting_structure": "a measured one from the Crystallography Open Database", "before_relaxation": {"space_group": "I4/mmm", "cell": {"a": 3.644, "c": 8.896}, "sites": [["Tm", "2a", 0, 0, 0], ["Au", "4e", 0, 0, 0.333]]}}, "measured": ["Measured at an unlisted temperature: a = 3.644 Å and c = 8.896 Å (Atoji, The Journal of Chemical Physics, 1970; COD 1510472). The relaxed volume is 0.5% smaller. In the measured cell, the relaxed fractional coordinates put every atom within 0.02 Å of its measured place."], "notes_on_the_results": {"notes": ["Relaxed TmAu₂: space group I4/mmm, 3 atoms in the primitive cell, 19.59 Å³ per atom, 15.90 g/cm³", "Neighbours: Tm has 10 Au (8 at 2.96 and 2 at 2.97 Å) and 4 Tm at 3.64 Å. Au has 5 Au (1 at 2.92 and 4 at 2.99 Å) and 5 Tm (4 at 2.96 and 1 at 2.97 Å).", "Formation energy: −0.933 eV per atom, from hcp Tm (space group P6_3/mmc) and fcc Au (space group Fm-3m).", "Magnetism: no moments. No lower state came from starting with parallel spins. Tm's 4f moment is left out, since its 4f electrons are held in the core.", "Band gap (OFR2): none, so it is a metal. The density of states at the Fermi level, averaged over about 0.1 eV, is 0.32 per eV per atom."]}, "run_times": {"this_calculation": ["VASP, OFR2 single point, 3 runs (3 atoms, light settings): from 37 s (75 k-points, spin-polarised) to 48 s (400 k-points) on 4 vCPUs, summing to 2.2 min.", "The learned potential PET-OMat, finite-difference Hessian to precondition DFT's relaxation, 2 runs (3 atoms): 7 to 9 s each on 4 vCPUs (AMD EPYC).", "VASP, OFR2 relaxation (3 atoms, 400 k-points, 3 steps): 1.9 min on 4 vCPUs (Intel Xeon).", "VASP, OFR2 relaxation (3 atoms, 1,944 k-points, 3 steps): 3.9 min on 16 vCPUs (AMD EPYC).", "VASP, OFR2 single point with band energies (3 atoms, 864 k-points, bands at 184 k-points): 95 s on 16 vCPUs (AMD EPYC).", "Together these used 1.7 vCPU-hours."]}}